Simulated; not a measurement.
{"formula": "ErZnAsO", "space_group": "P4/nmm", "property": "Seebeck coefficient against doping and temperature", "of": {"carriers": "holes"}, "method": {"name": "Boltzmann equation at a constant relaxation time, on HSE06's bands without spin–orbit coupling, as our own script fitted them to its levels and r²SCAN's", "program": "Our DFT code and BoltzTraP2 26.3.1", "known_error": "In our only tests with gaps over 1 eV in r²SCAN, on three oxides and TiCoSb, whose gaps reach 2.2 eV, it fell short of all 14 measured coefficients, typically by a third. Those tests were with spin–orbit coupling."}, "notes": ["BoltzTraP2 interpolated the bands from 658 k-points that symmetry leaves distinct, and misses further points near the edges by about 2 meV.", "Each mass is that of one parabolic band with as many holes and the same conductivity or Seebeck coefficient.", "While one sign of carrier conducts, the coefficient depends on how the relaxation time changes with energy, and not on its length. The second set of values has scattering in proportion to the density of states, which in doped crystals missed measurements by more, nearly always falling short, and sometimes had the wrong sign.", "The highest power factor is sought among the dopings of 10¹⁷ to 10²¹ per cm³ that give the coefficient the carriers' own sign, and leave the Fermi level within 0.5 eV of the gap.", "Doping only moves the Fermi level in the static crystal's bands, which is crude at 10²¹ per cm³. Phonon drag and polarons are left out, and whether the crystal can be so doped or so heated isn't calculated.", "The remaining notes are on the crystal's structure and ground state.", "Er is calculated as trivalent, with its 4f electrons held in the core, so their moment and levels are left out. Its PAW file is pslibrary's, regenerated with an added f projector that was set by agreement with VASP.", "The gap in r²SCAN is typically 20 to 30% too narrow, by our tests."], "caution": "Some of these results are doubtful; see the notes after them.", "values": {"net_doping_per_cm3": [1e+18, 1e+19, 1e+20, 1e+21], "seebeck_coefficient_microvolt_per_K": {"300 K": [607, 409, 216, 64], "600 K": [685, 487, 290, 106], "900 K": [724, 525, 327, 134]}, "seebeck_coefficient_with_scattering_by_density_of_states_microvolt_per_K": {"300 K": [565, 368, 180, 56], "600 K": [656, 458, 264, 105], "900 K": [709, 511, 315, 137]}, "seebeck_coefficient_by_axis_microvolt_per_K": {"a": {"300 K": [609, 411, 218, 66], "600 K": [688, 489, 293, 108], "900 K": [726, 528, 330, 136]}, "c": {"300 K": [583, 384, 188, -6], "600 K": [630, 431, 231, 20], "900 K": [654, 455, 256, 46]}}, "conductivity_over_relaxation_time_1e18_per_ohm_m_s": {"300 K": [0.078, 0.78, 7.7, 68], "600 K": [0.072, 0.72, 7.2, 66], "900 K": [0.068, 0.68, 6.8, 63]}, "conductivity_over_relaxation_time_by_axis_1e18_per_ohm_m_s": {"a": {"300 K": [0.11, 1.1, 11, 99], "600 K": [0.1, 1.0, 10, 96], "900 K": [0.099, 0.99, 9.8, 93]}, "c": {"300 K": [0.015, 0.15, 1.4, 6.3], "600 K": [0.01, 0.1, 0.96, 4.9], "900 K": [0.0071, 0.071, 0.67, 3.8]}}, "undoped_seebeck_coefficient_microvolt_per_K": {"900 K": 395}, "undoped_seebeck_coefficient_with_scattering_by_density_of_states_microvolt_per_K": {"900 K": -382}, "undoped_seebeck_coefficient_by_axis_microvolt_per_K": {"a": {"900 K": 460}, "c": {"900 K": -440}}, "undoped_conductivity_over_relaxation_time_1e18_per_ohm_m_s": {"900 K": 0.00035}, "undoped_conductivity_over_relaxation_time_by_axis_1e18_per_ohm_m_s": {"a": {"900 K": 0.00049}, "c": {"900 K": 7.6e-05}}, "undoped_carriers_of_each_sign_per_cm3": {"900 K": 3400000000000000.0}, "fermi_level_below_the_valence_band_top_eV": {"300 K": [-0.12, -0.06, 0.01, 0.14], "600 K": [-0.29, -0.17, -0.05, 0.13], "900 K": [-0.48, -0.3, -0.12, 0.11]}, "conductivity_mass_in_electron_masses": {"300 K": [0.36, 0.36, 0.36, 0.41], "600 K": [0.39, 0.39, 0.39, 0.43], "900 K": [0.41, 0.41, 0.42, 0.45]}, "seebeck_mass_in_electron_masses": {"300 K": [2.4, 2.4, 2.4, 2.2], "600 K": [2.2, 2.2, 2.2, 1.9], "900 K": [2.0, 2.0, 2.0, 1.7]}, "highest_power_factor_over_relaxation_time_1e10_W_per_m_K2_s": {"300 K": 40, "600 K": 87, "900 K": 120}, "doping_at_that_power_factor_per_cm3": {"300 K": 2e+20, "600 K": 5e+20, "900 K": 6e+20}, "seebeck_coefficient_at_that_power_factor_microvolt_per_K": {"300 K": 148, "600 K": 164, "900 K": 175}, "gap_of_these_bands_eV": 1.75}, "structure": {"origin_choice": 2, "cell": {"a": 3.901, "c": 8.821}, "sites": [["Er", "2c", 0.25, 0.25, 0.3799], ["Zn", "2a", 0.75, 0.25, 0], ["As", "2c", 0.25, 0.25, 0.817], ["O", "2b", 0.75, 0.25, 0.5]], "relaxed_in": "r²SCAN", "starting_structure": "a calculated one from the Materials Project"}, "ground_state": {"method": "r²SCAN", "program": "our DFT code", "energy_above_hull_meV_per_atom": 0, "magnetic_order_without_4f_moments": "none"}, "notes_on_the_results": {"notes": ["The bands are r²SCAN's, corrected by a fit to HSE06's own levels at 80 k-points. Near the edges the fit misses a point that is left out of it by about 9 meV, on average.", "The bands have a gap of 1.75 eV, against a gap of 1.56 eV in r²SCAN. The 4f electrons of Er are held in the core. That leaves out their moments, which would scatter the carriers, and their levels, which may lie in the gap and trap them.", "Within 0.3 eV of their top, the valence bands have maxima at a point near k = (0.19, 0, 0) (4 valleys). Here k is in the reciprocal axes of the conventional cell. Near the conduction band's bottom the fit misses one of HSE06's own levels by 26 meV. Valleys with a barrier of under 15 meV between them count as one.", "These bands leave out spin–orbit coupling, which our DFT code can't give with the PAW files that we made to hold 4f in the core. It would change the coefficient wherever it splits or moves a band's edge. In VASP's r²SCAN, the bands have a gap of 1.45 eV with it, and a gap of 1.55 eV without.", "The undoped values hang on the gap, and the coefficient above all on the assumption that electrons and holes have the same relaxation time. At 900 K the two sets disagree even in its sign, so the bands alone don't settle it. At 900 K they hold only for a perfect crystal, since a real one's defects can outnumber so few carriers. At 900 K the coefficient can be tens of μV/K off, since the sums count no state over 18 kT from the Fermi level. At 300 and 600 K the gap is too wide for the sums to give them.", "The values without an axis are for grains of all orientations side by side. It can conduct under 5% as well along c as it does at best, so the coefficient there is of little use."]}, "run_times": {"this_property": ["Our DFT code, r²SCAN single point with band energies, 5 runs (8 atoms, 64 k-points): from 7 s (bands at 12 k-points) to 17 s (bands at 153 k-points) on 4 vCPUs (AMD EPYC), summing to 49 s.", "Our DFT code, r²SCAN single point with band energies, 2 runs (8 atoms, 64 k-points): 8 s (bands at 254 k-points) and 8 s (bands at 248 k-points) on 16 vCPUs (AMD EPYC).", "Gaussian-process model of a hybrid's correction to the bands, 4 runs: 2 s each on 4 vCPUs (Intel Xeon), summing to 8 s.", "Our DFT code, HSE06 single point with band energies, 3 runs (8 atoms, 75 k-points, light settings): from 2.1 min (bands at 20 k-points) to 4.2 min (bands at 28 k-points) on 16 vCPUs, summing to 8.7 min.", "BoltzTraP2, band interpolation and Boltzmann transport (8 atoms, 7 bands, 658 irreducible k-points): 18 s on 4 vCPUs (Intel Xeon).", "BoltzTraP2, band interpolation and search for valleys (8 atoms, 7 bands, 658 irreducible k-points): 19 s on 4 vCPUs (Intel Xeon).", "Together these used 2.5 vCPU-hours."]}}